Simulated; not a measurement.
{"material": "amorphous Mg₁O₀.₆₁N₀.₂₆ on Si₃Ge", "family": "amorphous insulators on silicon, germanium and other cubic channels", "design": {"channel": "Si3Ge", "host": "Mg", "guest": null, "share": 0.4, "nitrogen": 0.3}, "what": "one periodic stack of amorphous Mg₁O₀.₆₁N₀.₂₆ and Si₃Ge(001), with two interfaces", "formula": "Mg85Ge24N26O62Si64", "method": "A stack is periodic, with two abrupt interfaces on Si₃Ge(001), and has no native oxide, interlayer, hydrogen or fixed charge. The insulator has just enough extra anions to take the electrons of the faces' cut bonds. The channel is an unstrained, ordered cell of eight atoms, and not a random alloy. The insulator was melted and quenched between the faces by the learned potential PET-MAD, with every mass set to 25 u, under restraints that keep the channel whole, its back bonds free of anions, the anions apart and the film unpolarised. Then r²SCAN relaxed it for up to about eight steps at one k-point, with the channel's inner planes held, and lined up the two sides by the potentials at their atoms. The insulator's edges are medians over 6 cells of the glass alone, which PET-MAD quenched and r²SCAN relaxed. They are from PBE0 with 1/ε∞ of exact exchange, in one snapshot of PET-MAD's zero-point and 300 K vibrations. The channel's edges are HSE06's at r²SCAN's lattice, with the valence edge raised as spin–orbit coupling raises r²SCAN's. The code is our DFT code, but for the channel's lattice and spin–orbit shift and the glass's ε∞, which are VASP's.", "check_against_measurements": {"summary": "This method failed its check, against internal photoemission from one group on 12 channels and photoemission from seven groups on silicon. Between channels, a change in the insulator's conduction edge over the channel's valence edge was 0.68 eV off (root mean square), where 0.5 was allowed and predicting no change gives 0.70. A change of insulator was 0.69 eV off for electrons, against 0.64, and 0.87 for holes, against 0.92. Without silica, both were about twice as far off as predicting no change. Against internal photoemission, the conduction edges of insulators other than silica lay 0.5 eV too low on silicon, on average, and 0.5 eV too high on germanium. Barriers for holes were 0.7 eV too high on average, and Al₂O₃'s and HfO₂'s on silicon 0.9 to 2.3 eV too high. Nine of the alloy channels weren't compared, SiGe among them. The channel's gap, which the barrier for electrons subtracts, is unchecked, as are the density, the permittivity and the bonds.", "properties": {}}, "caveats": ["The potential feels no long-range field, and it sets where the ions near the interface end up, and so the interface's dipole. Melting eight pairs again in r²SCAN moved their mean barriers by up to 0.7 eV, and the standard errors leave that out.", "A stack has a gap if r²SCAN gives it over 0.3 eV at its one k-point. The others are averaged in, and the mean is unsound if they are the majority.", "By our own rule, a cell is partly crystallised if its cations' strongest Bragg peak is over half a perfect crystal's. Glassy ones have 0.15 to 0.4 of it, and some lie between.", "The hybrid's gaps of these glasses can miss those of real films by about 2 eV either way. Silica's is 9.9 eV against a measured 8.9 (Afanas'ev and Stesmans, 2000)."], "against_photoemission": "This very pair wasn't compared. In the check's MgO on Si, the insulator's conduction edge over the channel's valence edge is 0.80 eV below one group's measured value, and the barrier for holes is 0.31 eV above what follows from that group's gap of the insulator. Nitrogen moves the valence edge, and this design may miss by another amount.", "this_stack": {"electron_barrier_ev": 0.501, "hole_barrier_ev": 1.838, "r2scan_gap_at_one_k_point_ev": 0.186}, "mean_of_all_stacks": {"electron_barrier_ev": 0.567, "hole_barrier_ev": 1.772, "percent_with_a_gap": 60.0}, "partly_crystallised": false, "strongest_bragg_peak_of_the_cations": 0.183, "mean_atom_of_the_channel_faces": {"bonds_to_insulator_anions": 1.938, "bonds_to_insulator_cations": 0.438, "bonds_along_the_face": 0.0, "share_with_under_four_bonds": 0.062}, "largest_force_left_ev_angstrom": 0.1, "quench_ps": 14.4, "structure_from_learned_potential": {"lattice_angstrom": [[10.99, 0.0, 0.0], [0.0, 10.99, 0.0], [0.0, 0.0, 33.27]], "sites_fractional": [["Si", 0.033, 0.0137, 0.4205], ["Si", 0.2382, 0.238, 0.4147], ["Si", 0.9802, 0.4807, 0.4072], ["Si", 0.2995, 0.7558, 0.421], ["Si", 0.4773, 0.975, 0.4178], ["Si", 0.7738, 0.2688, 0.4126], ["Si", 0.5351, 0.5275, 0.4177], ["Si", 0.731, 0.7366, 0.4135], ["Ge", 0.1279, 0.3704, 0.3706], ["Si", 0.382, 0.1266, 0.3764], ["Ge", 0.1344, 0.8605, 0.3798], ["Si", 0.3896, 0.623, 0.3739], ["Ge", 0.6275, 0.3768, 0.3738], ["Si", 0.8833, 0.1169, 0.3766], ["Ge", 0.6166, 0.8721, 0.3716], ["Si", 0.8737, 0.6313, 0.3721], ["Si", 0.9972, 0.2441, 0.3309], ["Ge", 0.252, 0.9984, 0.3337], ["Si", 0.003, 0.753, 0.3324], ["Ge", 0.2551, 0.5044, 0.3314], ["Si", 0.5004, 0.2503, 0.3324], ["Ge", 0.7505, 0.0007, 0.3325], ["Si", 0.4995, 0.7477, 0.3293], ["Ge", 0.7513, 0.503, 0.3299], ["Si", 0.1236, 0.1264, 0.289], ["Si", 0.3764, 0.3736, 0.289], ["Si", 0.1236, 0.6264, 0.289], ["Si", 0.3764, 0.8736, 0.289], ["Si", 0.6236, 0.1264, 0.289], ["Si", 0.8764, 0.3736, 0.289], ["Si", 0.6236, 0.6264, 0.289], ["Si", 0.8764, 0.8736, 0.289], ["Si", 0.9986, 0.0014, 0.2487], ["Si", 0.2514, 0.2486, 0.2487], ["Si", 0.9986, 0.5014, 0.2487], ["Si", 0.2514, 0.7486, 0.2487], ["Si", 0.4986, 0.0014, 0.2487], ["Si", 0.7514, 0.2486, 0.2487], ["Si", 0.4986, 0.5014, 0.2487], ["Si", 0.7514, 0.7486, 0.2487], ["Ge", 0.1236, 0.3736, 0.2074], ["Si", 0.3764, 0.1264, 0.2074], ["Ge", 0.1236, 0.8736, 0.2074], ["Si", 0.3764, 0.6264, 0.2074], ["Ge", 0.6236, 0.3736, 0.2074], ["Si", 0.8764, 0.1264, 0.2074], ["Ge", 0.6236, 0.8736, 0.2074], ["Si", 0.8764, 0.6264, 0.2074], ["Si", 0.9986, 0.2486, 0.1652], ["Ge", 0.2514, 0.0014, 0.1652], ["Si", 0.9986, 0.7486, 0.1652], ["Ge", 0.2514, 0.5014, 0.1652], ["Si", 0.4986, 0.2486, 0.1652], ["Ge", 0.7514, 0.0014, 0.1652], ["Si", 0.4986, 0.7486, 0.1652], ["Ge", 0.7514, 0.5014, 0.1652], ["Si", 0.1236, 0.1264, 0.1239], ["Si", 0.3764, 0.3736, 0.1239], ["Si", 0.1236, 0.6264, 0.1239], ["Si", 0.3764, 0.8736, 0.1239], ["Si", 0.6236, 0.1264, 0.1239], ["Si", 0.8764, 0.3736, 0.1239], ["Si", 0.6236, 0.6264, 0.1239], ["Si", 0.8764, 0.8736, 0.1239], ["Si", 0.0085, 0.9969, 0.0842], ["Si", 0.2512, 0.2434, 0.0831], ["Si", 0.9979, 0.5046, 0.0831], ["Si", 0.2586, 0.7453, 0.0804], ["Si", 0.5005, 0.0005, 0.0842], ["Si", 0.7412, 0.2577, 0.085], ["Si", 0.5039, 0.5022, 0.0838], ["Si", 0.7509, 0.746, 0.0812], ["Ge", 0.1225, 0.3729, 0.0447], ["Si", 0.3804, 0.1202, 0.0419], ["Ge", 0.1363, 0.8765, 0.0389], ["Si", 0.3934, 0.6219, 0.0388], ["Ge", 0.6311, 0.3901, 0.04], ["Si", 0.8806, 0.1368, 0.0523], ["Ge", 0.6191, 0.8751, 0.0413], ["Si", 0.8764, 0.622, 0.0384], ["Si", 0.9774, 0.2605, 0.005], ["Ge", 0.2914, 0.9752, 0.99], ["Si", 0.9861, 0.7715, 0.9998], ["Ge", 0.2686, 0.4755, 0.0009], ["Si", 0.4759, 0.2769, 0.0041], ["Ge", 0.7728, 0.0069, 0.009], ["Si", 0.4933, 0.7685, 0.9923], ["Ge", 0.7777, 0.4865, 0.9876], ["O", 0.0712, 0.502, 0.6892], ["N", 0.3694, 0.8824, 0.4411], ["Mg", 0.0697, 0.7062, 0.6428], ["Mg", 0.3188, 0.9237, 0.6913], ["O", 0.0019, 0.2786, 0.5181], ["O", 0.052, 0.2305, 0.7473], ["Mg", 0.034, 0.3924, 0.856], ["O", 0.5578, 0.3492, 0.7337], ["O", 0.5644, 0.2111, 0.9718], ["Mg", 0.4695, 0.4582, 0.7774], ["O", 0.9936, 0.1383, 0.594], ["O", 0.0358, 0.7421, 0.9551], ["N", 0.4939, 0.8024, 0.8653], ["O", 0.7058, 0.7934, 0.7959], ["O", 0.1317, 0.7139, 0.7655], ["N", 0.0952, 0.5903, 0.538], ["O", 0.6791, 0.5801, 0.8662], ["Mg", 0.4839, 0.5732, 0.5961], ["O", 0.2834, 0.6652, 0.461], ["Mg", 0.2916, 0.2309, 0.8618], ["Mg", 0.7307, 0.2421, 0.9493], ["Mg", 0.8005, 0.8286, 0.6821], ["Mg", 0.4022, 0.3687, 0.7028], ["O", 0.5711, 0.3749, 0.8181], ["N", 0.2253, 0.9755, 0.7447], ["Mg", 0.584, 0.17, 0.5706], ["Mg", 0.1582, 0.3703, 0.7276], ["O", 0.7587, 0.8762, 0.8833], ["Mg", 0.5215, 0.7378, 0.8051], ["N", 0.1886, 0.7724, 0.8821], ["O", 0.0238, 0.0809, 0.6755], ["O", 0.7274, 0.2527, 0.4589], ["Mg", 0.0828, 0.8123, 0.8159], ["O", 0.5062, 0.2529, 0.6206], ["Mg", 0.9389, 0.3485, 0.7842], ["Mg", 0.8024, 0.4607, 0.8887], ["Mg", 0.1895, 0.9574, 0.8876], ["N", 0.4009, 0.4771, 0.5472], ["O", 0.5344, 0.7207, 0.5161], ["O", 0.858, 0.4318, 0.8337], ["Mg", 0.6011, 0.2007, 0.8661], ["Mg", 0.8972, 0.1612, 0.7167], ["N", 0.2245, 0.0783, 0.8387], ["Mg", 0.6457, 0.3877, 0.4921], ["Mg", 0.7266, 0.6709, 0.7475], ["Mg", 0.8361, 0.1283, 0.8083], ["O", 0.4858, 0.9919, 0.6732], ["Mg", 0.2049, 0.2108, 0.9506], ["Mg", 0.2343, 0.5196, 0.5685], ["O", 0.4259, 0.5486, 0.8933], ["O", 0.4056, 0.5208, 0.6648], ["N", 0.1583, 0.3094, 0.8992], ["Mg", 0.915, 0.62, 0.5371], ["O", 0.3544, 0.6582, 0.8028], ["Mg", 0.6837, 0.6466, 0.537], ["O", 0.0183, 0.0088, 0.8994], ["Mg", 0.8747, 0.0888, 0.6339], ["N", 0.363, 0.8292, 0.9721], ["N", 0.6482, 0.0958, 0.819], ["Mg", 0.8752, 0.1776, 0.5503], ["O", 0.9804, 0.224, 0.8292], ["O", 0.209, 0.6186, 0.6183], ["Mg", 0.0396, 0.4021, 0.5625], ["Mg", 0.586, 0.8148, 0.4695], ["O", 0.7758, 0.1863, 0.6729], ["O", 0.9194, 0.4659, 0.5963], ["O", 0.5453, 0.2483, 0.517], ["Mg", 0.8719, 0.8054, 0.6012], ["Mg", 0.3867, 0.1453, 0.6491], ["O", 0.4412, 0.2758, 0.8871], ["O", 0.0537, 0.1616, 0.9773], ["Mg", 0.1413, 0.5918, 0.4819], ["O", 0.1329, 0.1313, 0.4297], ["Mg", 0.1523, 0.7534, 0.5635], ["O", 0.7796, 0.0504, 0.5218], ["O", 0.7413, 0.2532, 0.5844], ["O", 0.2845, 0.8518, 0.5409], ["Mg", 0.3781, 0.3324, 0.5871], ["O", 0.5536, 0.0317, 0.906], ["Mg", 0.7087, 0.49, 0.8084], ["Mg", 0.3328, 0.0043, 0.7946], ["O", 0.4649, 0.8897, 0.7733], ["Mg", 0.7151, 0.6092, 0.6457], ["Mg", 0.922, 0.4915, 0.6523], ["Mg", 0.4528, 0.1541, 0.9309], ["O", 0.9709, 0.5173, 0.8971], ["O", 0.9406, 0.7291, 0.844], ["N", 0.2559, 0.2692, 0.6844], ["Mg", 0.6686, 0.048, 0.6785], ["Mg", 0.9579, 0.0233, 0.9529], ["Mg", 0.2197, 0.5603, 0.7844], ["Mg", 0.2185, 0.7175, 0.9445], ["N", 0.8912, 0.3551, 0.9756], ["O", 0.8828, 0.3714, 0.4222], ["N", 0.7785, 0.0657, 0.9589], ["Mg", 0.316, 0.4304, 0.9193], ["N", 0.9575, 0.9706, 0.8038], ["Mg", 0.8622, 0.9001, 0.4954], ["O", 0.5896, 0.7634, 0.9539], ["Mg", 0.066, 0.1585, 0.8739], ["Mg", 0.5519, 0.902, 0.6236], ["N", 0.8426, 0.5308, 0.7589], ["N", 0.2502, 0.0739, 0.616], ["Mg", 0.3135, 0.7799, 0.7585], ["N", 0.6165, 0.6493, 0.4325], ["Mg", 0.7385, 0.396, 0.7235], ["Mg", 0.7646, 0.4303, 0.573], ["Mg", 0.9429, 0.5755, 0.8114], ["Mg", 0.646, 0.1203, 0.4887], ["Mg", 0.9056, 0.3993, 0.4832], ["O", 0.7514, 0.4461, 0.6675], ["Mg", 0.6846, 0.93, 0.9326], ["O", 0.3105, 0.4446, 0.7509], ["O", 0.3973, 0.7594, 0.7055], ["Mg", 0.2173, 0.456, 0.6493], ["Mg", 0.6087, 0.9468, 0.8574], ["Mg", 0.1145, 0.9622, 0.633], ["N", 0.7517, 0.9345, 0.6297], ["N", 0.526, 0.9857, 0.5689], ["O", 0.5713, 0.598, 0.7652], ["Mg", 0.3376, 0.0138, 0.5668], ["Mg", 0.9867, 0.6156, 0.7292], ["O", 0.0095, 0.9722, 0.4668], ["Mg", 0.5464, 0.4272, 0.8752], ["O", 0.566, 0.0006, 0.4566], ["Mg", 0.1506, 0.1654, 0.5684], ["Mg", 0.1635, 0.1266, 0.7139], ["N", 0.8147, 0.781, 0.544], ["Mg", 0.3308, 0.6984, 0.6522], ["N", 0.7152, 0.9504, 0.7263], ["O", 0.8982, 0.8919, 0.9939], ["Mg", 0.0524, 0.4365, 0.9397], ["Mg", 0.1353, 0.2124, 0.639], ["Mg", 0.4248, 0.9014, 0.9137], ["O", 0.0457, 0.832, 0.6013], ["Mg", 0.0261, 0.6849, 0.8957], ["N", 0.7812, 0.4909, 0.5161], ["Mg", 0.5603, 0.6693, 0.9018], ["Mg", 0.6834, 0.3002, 0.6394], ["O", 0.6516, 0.7077, 0.6924], ["Mg", 0.6234, 0.2437, 0.7791], ["Mg", 0.9126, 0.9247, 0.8613], ["N", 0.2036, 0.5367, 0.956], ["O", 0.9244, 0.7855, 0.7242], ["Mg", 0.5502, 0.8575, 0.7132], ["O", 0.4928, 0.4601, 0.4615], ["O", 0.0836, 0.4664, 0.8029], ["O", 0.1753, 0.8259, 0.6723], ["N", 0.2914, 0.0471, 0.9392], ["Mg", 0.1284, 0.1921, 0.4865], ["Mg", 0.8464, 0.8851, 0.7657], ["O", 0.8859, 0.6795, 0.648], ["O", 0.7687, 0.8211, 0.4521], ["Mg", 0.7096, 0.9361, 0.5618], ["N", 0.352, 0.3368, 0.9786], ["O", 0.6563, 0.5643, 0.5928], ["Mg", 0.0899, 0.8576, 0.7253], ["Mg", 0.7583, 0.7339, 0.8491], ["Mg", 0.4236, 0.5951, 0.4979], ["Mg", 0.0884, 0.1015, 0.7944], ["Mg", 0.4013, 0.3369, 0.4969], ["Mg", 0.4524, 0.8146, 0.5558], ["O", 0.4568, 0.747, 0.6118], ["O", 0.799, 0.2509, 0.7608], ["O", 0.2657, 0.2922, 0.46], ["O", 0.6895, 0.324, 0.8987], ["Mg", 0.342, 0.6907, 0.8609], ["O", 0.0214, 0.5139, 0.4526], ["Mg", 0.5029, 0.6113, 0.7071], ["N", 0.1911, 0.3465, 0.5948], ["Mg", 0.2642, 0.9421, 0.4907], ["Mg", 0.6257, 0.9658, 0.7778], ["O", 0.2339, 0.0963, 0.5215]]}, "structure_after_r2scan": {"lattice_angstrom": [[10.99, 0.0, 0.0], [0.0, 10.99, 0.0], [0.0, 0.0, 33.27]], "sites_fractional": [["Si", 0.031, 0.0111, 0.4188], ["Si", 0.2323, 0.2374, 0.4121], ["Si", 0.9752, 0.4779, 0.405], ["Si", 0.2883, 0.7597, 0.4184], ["Si", 0.4662, 0.9722, 0.4173], ["Si", 0.7675, 0.2682, 0.4102], ["Si", 0.5296, 0.5313, 0.4161], ["Si", 0.7296, 0.7374, 0.4108], ["Ge", 0.1243, 0.3706, 0.369], ["Si", 0.3804, 0.127, 0.376], ["Ge", 0.1284, 0.8595, 0.3776], ["Si", 0.3854, 0.6259, 0.3733], ["Ge", 0.6219, 0.3777, 0.3729], ["Si", 0.8786, 0.1145, 0.3766], ["Ge", 0.6111, 0.8725, 0.3711], ["Si", 0.8724, 0.6308, 0.3707], ["Si", 0.9947, 0.2416, 0.3304], ["Ge", 0.2512, 0.9983, 0.3329], ["Si", 0.0005, 0.7513, 0.3307], ["Ge", 0.2545, 0.5049, 0.3307], ["Si", 0.498, 0.2495, 0.3314], ["Ge", 0.748, 0.9996, 0.3316], ["Si", 0.4979, 0.7463, 0.3284], ["Ge", 0.7496, 0.5015, 0.3293], ["Si", 0.1236, 0.1264, 0.289], ["Si", 0.3764, 0.3736, 0.289], ["Si", 0.1236, 0.6264, 0.289], ["Si", 0.3764, 0.8736, 0.289], ["Si", 0.6236, 0.1264, 0.289], ["Si", 0.8764, 0.3736, 0.289], ["Si", 0.6236, 0.6264, 0.289], ["Si", 0.8764, 0.8736, 0.289], ["Si", 0.9986, 0.0014, 0.2487], ["Si", 0.2514, 0.2486, 0.2487], ["Si", 0.9986, 0.5014, 0.2487], ["Si", 0.2514, 0.7486, 0.2487], ["Si", 0.4986, 0.0014, 0.2487], ["Si", 0.7514, 0.2486, 0.2487], ["Si", 0.4986, 0.5014, 0.2487], ["Si", 0.7514, 0.7486, 0.2487], ["Ge", 0.1236, 0.3736, 0.2074], ["Si", 0.3764, 0.1264, 0.2074], ["Ge", 0.1236, 0.8736, 0.2074], ["Si", 0.3764, 0.6264, 0.2074], ["Ge", 0.6236, 0.3736, 0.2074], ["Si", 0.8764, 0.1264, 0.2074], ["Ge", 0.6236, 0.8736, 0.2074], ["Si", 0.8764, 0.6264, 0.2074], ["Si", 0.9986, 0.2486, 0.1652], ["Ge", 0.2514, 0.0014, 0.1652], ["Si", 0.9986, 0.7486, 0.1652], ["Ge", 0.2514, 0.5014, 0.1652], ["Si", 0.4986, 0.2486, 0.1652], ["Ge", 0.7514, 0.0014, 0.1652], ["Si", 0.4986, 0.7486, 0.1652], ["Ge", 0.7514, 0.5014, 0.1652], ["Si", 0.1236, 0.1264, 0.1239], ["Si", 0.3764, 0.3736, 0.1239], ["Si", 0.1236, 0.6264, 0.1239], ["Si", 0.3764, 0.8736, 0.1239], ["Si", 0.6236, 0.1264, 0.1239], ["Si", 0.8764, 0.3736, 0.1239], ["Si", 0.6236, 0.6264, 0.1239], ["Si", 0.8764, 0.8736, 0.1239], ["Si", 0.0079, 0.9965, 0.0838], ["Si", 0.2492, 0.2436, 0.0826], ["Si", 0.0003, 0.501, 0.0833], ["Si", 0.2576, 0.7461, 0.0796], ["Si", 0.4999, 0.0004, 0.0833], ["Si", 0.745, 0.2538, 0.0853], ["Si", 0.4988, 0.5065, 0.0842], ["Si", 0.7467, 0.75, 0.0815], ["Ge", 0.1207, 0.3712, 0.0424], ["Si", 0.3759, 0.1185, 0.0411], ["Ge", 0.1336, 0.8771, 0.0371], ["Si", 0.3891, 0.6212, 0.0369], ["Ge", 0.6124, 0.376, 0.0424], ["Si", 0.8785, 0.1314, 0.0505], ["Ge", 0.6152, 0.8739, 0.0387], ["Si", 0.8829, 0.6335, 0.0409], ["Si", 0.9734, 0.2575, 0.0043], ["Ge", 0.2875, 0.9751, 0.988], ["Si", 0.9835, 0.7756, 0.9976], ["Ge", 0.2648, 0.4761, 0.9987], ["Si", 0.4649, 0.2699, 0.0015], ["Ge", 0.7678, 0.0066, 0.0066], ["Si", 0.4881, 0.7651, 0.9904], ["Ge", 0.7876, 0.4651, 0.0086], ["O", 0.0529, 0.5032, 0.6858], ["N", 0.3463, 0.8918, 0.4372], ["Mg", 0.0494, 0.7187, 0.6405], ["Mg", 0.3004, 0.93, 0.689], ["O", 0.9873, 0.2851, 0.5153], ["O", 0.0397, 0.2338, 0.7445], ["Mg", 0.0294, 0.3946, 0.853], ["O", 0.5457, 0.3468, 0.7295], ["O", 0.5568, 0.2121, 0.9688], ["Mg", 0.4613, 0.4535, 0.7726], ["O", 0.9738, 0.1354, 0.5895], ["O", 0.0284, 0.7392, 0.953], ["N", 0.4814, 0.802, 0.8628], ["O", 0.6903, 0.7932, 0.7937], ["O", 0.1118, 0.7145, 0.7617], ["N", 0.0769, 0.5973, 0.5355], ["O", 0.671, 0.5769, 0.864], ["Mg", 0.4628, 0.5755, 0.5957], ["O", 0.2692, 0.6691, 0.4582], ["Mg", 0.286, 0.2274, 0.8603], ["Mg", 0.7228, 0.2422, 0.9489], ["Mg", 0.7807, 0.8305, 0.6791], ["Mg", 0.3914, 0.3711, 0.6975], ["O", 0.5642, 0.3768, 0.8138], ["N", 0.2095, 0.9797, 0.7426], ["Mg", 0.5646, 0.1744, 0.568], ["Mg", 0.1471, 0.3738, 0.7255], ["O", 0.7498, 0.8733, 0.8808], ["Mg", 0.5028, 0.7397, 0.8026], ["N", 0.1742, 0.7717, 0.8794], ["O", 0.0093, 0.0927, 0.6718], ["O", 0.7154, 0.2505, 0.4558], ["Mg", 0.0727, 0.8092, 0.8144], ["O", 0.488, 0.2574, 0.6181], ["Mg", 0.9314, 0.3437, 0.7819], ["Mg", 0.7966, 0.4568, 0.8838], ["Mg", 0.1808, 0.9562, 0.8855], ["N", 0.381, 0.4787, 0.545], ["O", 0.518, 0.7213, 0.5129], ["O", 0.854, 0.4333, 0.8297], ["Mg", 0.5973, 0.1922, 0.8662], ["Mg", 0.8848, 0.1666, 0.7131], ["N", 0.2154, 0.0778, 0.8361], ["Mg", 0.6331, 0.3869, 0.488], ["Mg", 0.7022, 0.6728, 0.7448], ["Mg", 0.8276, 0.1253, 0.8057], ["O", 0.4675, 0.9955, 0.6699], ["Mg", 0.2009, 0.212, 0.9489], ["Mg", 0.2153, 0.5268, 0.5663], ["O", 0.4166, 0.5452, 0.8886], ["O", 0.3896, 0.5252, 0.6587], ["N", 0.1529, 0.3107, 0.8963], ["Mg", 0.8951, 0.6166, 0.5408], ["O", 0.3317, 0.6713, 0.8004], ["Mg", 0.6644, 0.6451, 0.5353], ["O", 0.0094, 0.009, 0.8962], ["Mg", 0.8542, 0.0948, 0.6299], ["N", 0.3601, 0.8297, 0.9695], ["N", 0.6402, 0.094, 0.8165], ["Mg", 0.859, 0.1795, 0.5464], ["O", 0.9712, 0.2221, 0.8268], ["O", 0.187, 0.628, 0.6159], ["Mg", 0.0217, 0.4081, 0.5598], ["Mg", 0.5925, 0.8109, 0.4689], ["O", 0.7582, 0.188, 0.6706], ["O", 0.8974, 0.4824, 0.59], ["O", 0.533, 0.2501, 0.5136], ["Mg", 0.8512, 0.8123, 0.5986], ["Mg", 0.3709, 0.1466, 0.6463], ["O", 0.4372, 0.2715, 0.884], ["O", 0.0427, 0.1697, 0.9716], ["Mg", 0.1219, 0.6077, 0.4796], ["O", 0.1254, 0.1326, 0.4279], ["Mg", 0.1326, 0.7603, 0.5611], ["O", 0.7699, 0.0493, 0.5178], ["O", 0.7255, 0.2528, 0.5823], ["O", 0.2617, 0.8588, 0.5366], ["Mg", 0.3545, 0.3361, 0.5864], ["O", 0.5482, 0.031, 0.9036], ["Mg", 0.7023, 0.4892, 0.8057], ["Mg", 0.3227, 0.0096, 0.7915], ["O", 0.4503, 0.8926, 0.7697], ["Mg", 0.6966, 0.6096, 0.6432], ["Mg", 0.9073, 0.4965, 0.6469], ["Mg", 0.4451, 0.152, 0.9288], ["O", 0.9609, 0.513, 0.8965], ["O", 0.9302, 0.7236, 0.8411], ["N", 0.245, 0.2699, 0.6822], ["Mg", 0.6526, 0.0484, 0.6762], ["Mg", 0.951, 0.0254, 0.95], ["Mg", 0.2078, 0.5657, 0.7799], ["Mg", 0.2107, 0.7188, 0.9428], ["N", 0.876, 0.3571, 0.9781], ["O", 0.8752, 0.3714, 0.4202], ["N", 0.7722, 0.0667, 0.9561], ["Mg", 0.3097, 0.4306, 0.917], ["N", 0.9456, 0.9674, 0.8003], ["Mg", 0.8572, 0.8976, 0.4943], ["O", 0.5821, 0.7522, 0.9515], ["Mg", 0.0595, 0.1595, 0.8715], ["Mg", 0.5323, 0.9073, 0.6196], ["N", 0.8232, 0.5364, 0.7553], ["N", 0.2343, 0.0827, 0.6115], ["Mg", 0.2965, 0.7877, 0.7559], ["N", 0.617, 0.6493, 0.4302], ["Mg", 0.7264, 0.3989, 0.7204], ["Mg", 0.7417, 0.4296, 0.5701], ["Mg", 0.9345, 0.5764, 0.8058], ["Mg", 0.6329, 0.1192, 0.4861], ["Mg", 0.8935, 0.4089, 0.4813], ["O", 0.74, 0.4462, 0.6637], ["Mg", 0.679, 0.9284, 0.9309], ["O", 0.3026, 0.4567, 0.7448], ["O", 0.3755, 0.7646, 0.7019], ["Mg", 0.1985, 0.4666, 0.6469], ["Mg", 0.6, 0.9424, 0.855], ["Mg", 0.0949, 0.9735, 0.6286], ["N", 0.732, 0.9392, 0.6265], ["N", 0.5087, 0.9907, 0.5644], ["O", 0.5463, 0.6036, 0.7611], ["Mg", 0.3196, 0.0211, 0.5616], ["Mg", 0.966, 0.6196, 0.7246], ["O", 0.0215, 0.9592, 0.4654], ["Mg", 0.5385, 0.4235, 0.8715], ["O", 0.5574, 0.9914, 0.4559], ["Mg", 0.1302, 0.1707, 0.5657], ["Mg", 0.1487, 0.1308, 0.7116], ["N", 0.7942, 0.7818, 0.5416], ["Mg", 0.3102, 0.7105, 0.648], ["N", 0.6976, 0.9472, 0.7233], ["O", 0.8914, 0.8909, 0.99], ["Mg", 0.0507, 0.4373, 0.9381], ["Mg", 0.1237, 0.2198, 0.6374], ["Mg", 0.4172, 0.9017, 0.9116], ["O", 0.0247, 0.8406, 0.5982], ["Mg", 0.0148, 0.6825, 0.894], ["N", 0.763, 0.4916, 0.5134], ["Mg", 0.5475, 0.6678, 0.8983], ["Mg", 0.6643, 0.301, 0.6375], ["O", 0.6301, 0.7081, 0.6888], ["Mg", 0.615, 0.2419, 0.7765], ["Mg", 0.9032, 0.9236, 0.8588], ["N", 0.1998, 0.5378, 0.9533], ["O", 0.9107, 0.7905, 0.7189], ["Mg", 0.5309, 0.8599, 0.7103], ["O", 0.4828, 0.4657, 0.4595], ["O", 0.0754, 0.4648, 0.7978], ["O", 0.1572, 0.8367, 0.6687], ["N", 0.2845, 0.0469, 0.9362], ["Mg", 0.1195, 0.2096, 0.4838], ["Mg", 0.8322, 0.8826, 0.7624], ["O", 0.8669, 0.6834, 0.6445], ["O", 0.7716, 0.822, 0.4489], ["Mg", 0.6921, 0.9405, 0.5583], ["N", 0.3458, 0.3354, 0.9756], ["O", 0.6348, 0.5636, 0.5907], ["Mg", 0.0736, 0.8619, 0.7233], ["Mg", 0.7487, 0.7314, 0.8463], ["Mg", 0.4055, 0.5975, 0.4955], ["Mg", 0.0785, 0.0972, 0.792], ["Mg", 0.3893, 0.3426, 0.4956], ["Mg", 0.432, 0.8204, 0.5507], ["O", 0.4355, 0.7534, 0.6072], ["O", 0.7888, 0.2523, 0.7577], ["O", 0.2592, 0.2962, 0.4567], ["O", 0.6853, 0.3232, 0.8971], ["Mg", 0.3281, 0.6918, 0.8588], ["O", 0.015, 0.5127, 0.4503], ["Mg", 0.4768, 0.6159, 0.7042], ["N", 0.1683, 0.3553, 0.5937], ["Mg", 0.2207, 0.9482, 0.4863], ["Mg", 0.6126, 0.9646, 0.7753], ["O", 0.2149, 0.1062, 0.5185]]}, "definitions": "The barrier for holes is the channel's valence edge less the insulator's, and that for electrons is the insulator's conduction edge less the channel's. By our own rule, the glass's valence edge passes over one filled level for every 20 anions, which in oxides usually puts it 0.2 to 0.7 eV under the highest, and with nitrogen can put it further. Its conduction edge passes over up to as many empty levels that are spread over fewer than ten atoms.", "run_times": ["r²SCAN and HSE06 on the channel's crystal in our DFT code (8 atoms): 120 s on 16 vCPUs (Intel Xeon).", "melt, quench and vibrations of the glass with PET-MAD, 6 runs (140 atoms): 3,152 to 3,461 s each on 4 vCPUs (AMD EPYC).", "r²SCAN relaxation of the glass in our DFT code, 6 runs (140 atoms): 93 to 361 s each on 16 vCPUs (AMD EPYC).", "levels of the glass in our DFT code, once with HSE06 and twice with dielectric-dependent PBE0, 6 runs (140 atoms): 344 to 725 s each on 16 vCPUs (AMD EPYC, Intel Xeon).", "melt and quench of the insulator on the channel with PET-MAD, 10 runs (261 atoms): 806 to 1,493 s each on 16 vCPUs (AMD EPYC, Intel Xeon).", "r²SCAN relaxation of the stack in our DFT code, 10 runs (261 atoms): 127 to 696 s each on 16 vCPUs (AMD EPYC, Intel Xeon)."]}